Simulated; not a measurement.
{"formula": "GaRh2Se4", "space_group": "Fd-3m", "property": "orbital make-up of the electronic states", "method": {"name": "r²SCAN, with Löwdin's projections of the states", "program": "our DFT code", "known_error": "In our tests on 61 crystals, our DFT code and VASP agreed within 0.05 eV on a centre and 1 point on a share nine times in ten, but another choice of orbitals often changes a share by 10 to 60% of itself, and typically moves a centre by 0.1 eV, or by 0.3 for an early metal's d and 0.7 for a metal's p."}, "notes": ["Our DFT code projects the states on free atoms' orbitals, made orthogonal by Löwdin's method, and our own script averages over energy, so counts and shares are approximate.", "A shell's centre is the mean energy of the middle 80% of its filled states, over all its element's atoms, and its marks are the means around their 10% and 90% points. Its count includes its share of the bonds, so a formally empty shell has one too.", "Energies are from the Fermi level, and states are counted down to −12 eV, or −17 for Ga 4s, Ga 4p and Se 4p. A shell may have gaps between its marks, so its centre is a mean and needn't be a level. Weight in a distant band can pull a mark far out, and the centre too.", "Densities of states are of both spins, and are converged to about 5%, except beside narrow peaks and in dips. Those at the Fermi level are averaged over about 0.1 eV, so beside a steep edge they take in its tail.", "The rest of the states lies in shells that aren't named, such as most elements' outer s, or in no orbital, as between the atoms. Most metals' empty p shells aren't projected on, so their neighbours' counts and shares take in part of that weight.", "These states are calculated without spin–orbit coupling, which would split Se 4p."], "structure": {"origin_choice": 2, "cell": {"a": 10.596}, "sites": [["Ga", "8a", 0.125, 0.125, 0.125], ["Rh", "16d", 0.5, 0.5, 0.5], ["Se", "32e", 0.2645, 0.2645, 0.2645]], "relaxed_in": "r²SCAN", "starting_structure": "a calculated one from the Alexandria database"}, "values": {"filled_shells": {"Ga 4s": {"electrons_per_atom": 1.3, "centre_eV": -6.29, "lower_mark_eV": -11.7, "upper_mark_eV": -0.9}, "Ga 4p": {"electrons_per_atom": 1.6, "centre_eV": null, "lower_mark_eV": null, "upper_mark_eV": -1.8}, "Rh 4d": {"electrons_per_atom": 8.0, "centre_eV": -2.97, "lower_mark_eV": -5.3, "upper_mark_eV": -1.4}, "Se 4p": {"electrons_per_atom": 4.3, "centre_eV": -4.18, "lower_mark_eV": -6.5, "upper_mark_eV": -1.5}}, "states_at_the_fermi_level_per_eV_per_atom": 0.18, "mean_states_per_eV_per_atom_in_ranges_from_the_fermi_level": {"−1.5 to 0 eV": 0.34, "−0.3 to 0 eV": 0.34, "0 to 0.3 eV": 0.2, "0 to 1.5 eV": 0.5}, "shares_at_the_fermi_level_percent": {"Rh 4d": 47, "Se 4p": 27, "Ga 4s": 8, "Ga 4p": 7, "the rest": 11}, "states_at_the_fermi_level_per_eV_per_atom_of_its_element": {"Ga 4s": 0.11, "Ga 4p": 0.087, "Rh 4d": 0.3, "Se 4p": 0.086}}, "ground_state": {"method": "r²SCAN", "program": "our DFT code", "energy_above_hull_meV_per_atom": 48, "magnetic_order": "none"}, "notes_on_the_results": {"notes": ["Part of Ga 4p lies far down, among the s bands, which pull its lower mark down to −14.2 eV, and can pull its centre too, which comes out at −6.01 eV, so neither is given as a value.", "Within 1.5 eV of the Fermi level the density of states, per eV and atom and averaged over about 0.1 eV, is highest (0.84) at −1.00 eV. It stays above half of that from −1.18 to −0.88 eV. Unaveraged, it is under 0.002, as in a gap or a very light band, from about −0.82 to −0.52 eV."]}, "run_times": {"this_property": ["Our DFT code, r²SCAN single point with density of states (14 atoms, 6×6×6 k-mesh, 11×11×11 k-mesh for the density of states): 20 s on 16 vCPUs (Intel Xeon)."]}}